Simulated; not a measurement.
{"formula": "YSc2Rh9", "space_group": "R-3m", "property": "plasma frequency and Fermi velocity", "method": {"name": "r²SCAN", "program": "The DFT code and BoltzTraP2 26.3.1", "known_error": "In our tests on 28 metals, its plasma frequencies missed the measured ones by 13% in the median and were mostly too high, most of all in the magnets Fe and FeSn, at 1.7 and 2.6 times the measured."}, "notes": ["BoltzTraP2 interpolated the bands from 826 irreducible k-points. The sums over the Fermi surface are at 300 K, without spin–orbit coupling. The plasma frequency is Drude's, unscreened. All electrons are taken to have one mean free path λ, which isn't calculated. Correlations that make electrons heavier are left out."], "values": {"plasma_frequency_eV": 4.01, "rms_fermi_velocity_1e5_m_per_s": 3.38, "resistivity_times_mean_free_path_1e-16_ohm_m2": 11.1, "lowest_plasma_frequency_eV": 3.43, "highest_plasma_frequency_eV": 4.27, "resistivity_times_mean_free_path_along_best_axis_1e-16_ohm_m2": 10.3, "resistivity_times_mean_free_path_along_worst_axis_1e-16_ohm_m2": 13.1}, "structure": {"cell": {"a": 5.151, "c": 25.651}, "sites": [["Y", "3a", 0, 0, 0], ["Sc", "6c", 0, 0, 0.1398], ["Rh", "3b", 0, 0, 0.5], ["Rh", "6c", 0, 0, 0.3333], ["Rh", "18h", 0.1656, 0.8344, 0.2489]], "relaxed_in": "r²SCAN", "starting_structure": "a calculated one from the Alexandria database"}, "ground_state": {"method": "r²SCAN", "program": "dft", "energy_above_hull_meV_per_atom": 67, "magnetic_order": "none"}, "notes_on_the_results": {"notes": ["The plasma frequency is 4.27 eV in the ab plane and 3.43 along c, with a root mean square of 4.01. On their own k-mesh, these sums have 0.88 states per eV and atom at the Fermi level.", "The resistivity times λ is 10.3 × 10⁻¹⁶ Ω m² in the ab plane and 13.1 along c, with a harmonic mean of 11.1."]}, "run_times": {"this_property": ["r²SCAN single point with band energies (12 atoms, 256 k-points, bands at 48 k-points): 24 s on 4 vCPUs (Intel Xeon).", "r²SCAN single point with band energies, 6 runs (12 atoms, 256 k-points): from 18 s (bands at 290 k-points) to 48 s (bands at 320 k-points) on 16 vCPUs (Intel Xeon), summing to 3.5 min.", "BoltzTraP2, band interpolation and Boltzmann transport, 4 runs (12 atoms, 10 bands): from 4 s (48 irreducible k-points) to 9 s (826 irreducible k-points) on 4 vCPUs (AMD EPYC), summing to 22 s.", "Together these used 59 vCPU-minutes."]}}